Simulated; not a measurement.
{"formula": "TiPd6Sn", "space_group": "P4/mmm", "property": "plasma frequency and Fermi velocity", "method": {"name": "r²SCAN", "program": "The DFT code and BoltzTraP2 26.3.1", "known_error": "In our tests on 28 metals, its plasma frequencies missed the measured ones by 13% in the median and were mostly too high, most of all in the magnets Fe and FeSn, at 1.7 and 2.6 times the measured."}, "notes": ["BoltzTraP2 interpolated the bands from 168 irreducible k-points. The sums over the Fermi surface are at 300 K, without spin–orbit coupling. The plasma frequency is Drude's, unscreened. All electrons are taken to have one mean free path λ, which isn't calculated. Correlations that make electrons heavier are left out."], "values": {"plasma_frequency_eV": 2.88, "rms_fermi_velocity_1e5_m_per_s": 4.62, "resistivity_times_mean_free_path_1e-16_ohm_m2": 28.7, "lowest_plasma_frequency_eV": 2.85, "highest_plasma_frequency_eV": 2.89, "resistivity_times_mean_free_path_along_best_axis_1e-16_ohm_m2": 28.5, "resistivity_times_mean_free_path_along_worst_axis_1e-16_ohm_m2": 28.7}, "structure": {"cell": {"a": 3.952, "c": 7.877}, "sites": [["Ti", "1a", 0, 0, 0], ["Pd", "1c", 0.5, 0.5, 0], ["Pd", "1d", 0.5, 0.5, 0.5], ["Pd", "4i", 0, 0.5, 0.2394], ["Sn", "1b", 0, 0, 0.5]], "relaxed_in": "r²SCAN", "starting_structure": "a calculated one from the Alexandria database"}, "ground_state": {"method": "r²SCAN", "program": "dft", "energy_above_hull_meV_per_atom": 0, "magnetic_order": "none"}, "notes_on_the_results": {"notes": ["The plasma frequency is 2.89 eV in the ab plane and 2.85 along c, with a root mean square of 2.88. On their own k-mesh, these sums have 0.23 states per eV and atom at the Fermi level.", "The resistivity times λ is 28.7 × 10⁻¹⁶ Ω m² in the ab plane and 28.5 along c, with a harmonic mean of 28.7."]}, "run_times": {"this_property": ["r²SCAN single point with band energies, 2 runs (8 atoms, 384 k-points): 15 s (bands at 72 k-points) and 17 s (bands at 168 k-points) on 4 vCPUs (AMD EPYC).", "r²SCAN single point with band energies (8 atoms, 384 k-points, bands at 320 k-points): 12 s on 16 vCPUs (AMD EPYC).", "BoltzTraP2, band interpolation and Boltzmann transport, 2 runs (8 atoms, 7 bands): 6 s (168 irreducible k-points) and 7 s (72 irreducible k-points) on 4 vCPUs (AMD EPYC).", "Together these used 6.2 vCPU-minutes."]}}